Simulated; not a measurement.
{"subject": "Diffusion of one Pb adatom on bare WC(0001), ending in W", "series": ["Adatoms on bare WC(0001), ending in W, in which the adatom changes", "Pb adatoms on bare faces of compounds and semiconductors, in which the substrate changes"], "substrate": "The cell has W₄₈C₃₆ and one adatom, in 10.07 × 10.07 Å at 120°, and is 24.0 Å high. The slab was cut from the bulk crystal, with 7 atomic layers, and W outermost on both sides. The lowest 3 are held at the bulk's places. Its lattice constants are r²SCAN+rVV10's. The clean slab was relaxed in each semilocal method, also from one random shake, which found nothing lower by over 0.02 eV.", "method": {"r²SCAN+rVV10": "Plane-wave PAW in the DFT code, with a cutoff of 450 eV (the middle of a smooth one), 3 × 3 k-points centred on Γ, Gaussian smearing of 0.15 eV extrapolated to zero, and a dipole correction. Spin is collinear, with a free moment. Each site and saddle is converged to 0.03 eV/Å on DFT's own forces, and each saddle's DFT curvature along its path is negative or nearly zero, unless a doubt says otherwise. Forces had an SCF tolerance of 1e-6 eV an atom, which is looser than the default. Each energy had the default, and the program's search for lower electronic states.", "rev-vdW-DF2": "Converged in the same way in the same cell, with a cutoff of 420 eV. Its points began at r²SCAN+rVV10's, and it had no search of its own for other sites or paths.", "RPBE": "Converged in the same way in the same cell, with a cutoff of 420 eV. Its points began at r²SCAN+rVV10's, and it had no search of its own for other sites or paths.", "search": "The learned potential PET-MAD-S v1.6.0, corrected to this case's 23 r²SCAN+rVV10 points, proposed the structures. From 6 unlike places it found 1 site and traced 2 paths between sites. Exchange with the surface's atoms isn't covered. Every energy here is DFT's, but which sites a saddle joins, and the stability of each point in other directions, rest on that corrected potential.", "left_out": "The energies have no zero-point or thermal part, and no spin–orbit coupling. The cell is neutral, and the surface has no defects but those named."}, "known_errors": ["Against 87 measured barriers on flat faces, mostly of metals, r²SCAN+rVV10's median error is 26% (0.08 eV), more often too high than too low, which misses our mark of 20%. Between cases that share an adatom or a substrate and differ by over 0.1 eV, it has the right order in 169 of 186 pairs, with a mean error of 47% of the mean difference. The measurements have errors too, and those of different laboratories sometimes differ severalfold. Only 9 of them aren't on metals (Ge(001), Si(001), TiO2(110), graphene), and there the median error is 31% (0.09 eV), or 26% in PBEsol.", "Against 26 measured adsorption energies of metal atoms, nearly all on metals, r²SCAN+rVV10's median error is 26% (0.53 eV; always guessing the measured median gives 15%), and it binds too strongly in 21. That misses our mark of 10%.", "A harder search from other starts, begun on another potential, was made for 19 random cases of this sort (4 slower ones, on the less symmetric faces above all, had not ended, and may do worse). It changed 1 of 18 barriers by over 0.03 eV (+0.12 eV), and 3 more had a value in only one of the searches. Rearranged structures are only met by chance, and it met one over 0.1 eV below the usual search's lowest in 4 of those cases. In one its lowest site was 0.1 eV (3%) lower.", "Thicker or wider slabs of this sort weren't tried with an adatom."], "meanings": "An adsorption energy is from the clean slab and the free atom, and is negative where the atom binds. A barrier for hopping is the highest saddle on the lowest route that was found from the adatom's lowest site to a copy of it, less that site's energy. A structure counts as rearranged, and not as a site, if an atom of the slab has left its place, or if the adatom lies over 2 Å below where it would touch the slab from above (by covalent radii).", "energies_eV": {"barrier for hopping, in the easiest direction": {"r²SCAN+rVV10": 0.145, "rev-vdW-DF2": 0.212, "RPBE": 0.159}, "adsorption energy": {"r²SCAN+rVV10": -3.883, "rev-vdW-DF2": -3.805, "RPBE": -3.142}}, "agreement_between_methods": ["The barrier for hopping spans 0.067 eV among these 3 methods, or 39% of their mean size.", "The adsorption energy spans 0.741 eV among these 3 methods, or 21% of their mean size.", "They agree on the sign of each energy that more than one of them gives."], "rates_per_second": {"about": "At 25, 100, 250 and 400 °C, for crossing one copy of that saddle from the site that its barrier counts from, by transition-state theory with no tunnelling or recrossing. Every method takes r²SCAN+rVV10's prefactors, which treat the adatom alone, on a held slab, as a quantum harmonic oscillator. The prefactors haven't been checked against measurements, and an error of 0.1 eV in a barrier changes a rate 49-fold at 25 °C and 5.6-fold at 400 °C.", "hopping, in the easiest direction": {"prefactor": "7.3e11, 7.3e11, 7.3e11, 7.3e11 (from vibrations of 0.7, 1.4 and 3.1 THz at the site, and 1.3 and 3.2 THz across the saddle)", "note": "The barrier is under 3 kT from 400 °C in r²SCAN+rVV10 and RPBE. The motion is then no longer by separate hops, and the rate is only a scale.", "r²SCAN+rVV10": "2.6e9, 8.1e9, 2.9e10, 6.0e10", "rev-vdW-DF2": "1.9e8, 1.0e9, 6.6e9, 1.9e10", "RPBE": "1.5e9, 5.2e9, 2.2e10, 4.7e10", "fastest_over_slowest": "14, 8, 4.4, 3.2"}}, "routes_in_r²SCAN+rVV10": {"barrier for hopping, in the easiest direction": "Routes of this height span the whole plane. On the corrected potential one of them has 2 moves, of 2.0 and 0.9 Å, and advances by (0.0, 2.9) Å."}, "sites_and_saddles_in_r²SCAN+rVV10": {"lowest site": {"nearest_neighbours_A": "2 W at 2.88, 1 W at 3.31", "height_over_the_clean_slab's_outermost_atom_A": 2.45, "most_displaced_atom_of_the_slab": "W, by 0.06 Å", "adatom's_Bader_charge_e": 0.08, "adatom's_Hirshfeld_moment_muB": 0.35, "cell's_moment_muB": 0.86, "change_in_the_work_function_eV": -0.41, "atoms_around_the_adatom_A": "Pb 0.00 0.00 0.00; W -1.47 -0.49 -2.43; W 1.16 1.03 -2.43; W 1.12 -1.94 -2.43; W -1.41 2.44 -2.44; C 0.26 -0.46 -3.77"}, "saddle of the hop": {"energy_over_the_lowest_site_eV": 0.145, "nearest_neighbours_A": "1 W at 2.81, 1 W at 3.13, 1 W at 3.14", "height_over_the_clean_slab's_outermost_atom_A": 2.48, "most_displaced_atom_of_the_slab": "W, by 0.06 Å", "adatom's_Bader_charge_e": 0.12, "adatom's_Hirshfeld_moment_muB": 0.38, "cell's_moment_muB": 0.95, "change_in_the_work_function_eV": -0.5, "adatom's_rough_share_of_the_motion_along_the_path": 0.96, "atoms_around_the_adatom_A": "Pb 0.00 0.00 0.00; W -0.67 -1.16 -2.46; W 1.90 0.37 -2.47; W -0.63 1.83 -2.47; W 1.88 -2.57 -2.47; W -3.17 0.34 -2.47; C 1.04 -1.10 -3.81; C -1.48 0.35 -3.81"}}, "clean_surface": {"work_function_eV": {"r²SCAN+rVV10": 5.18, "rev-vdW-DF2": 5.11, "RPBE": 4.81}, "top_layer's_d_band_centre_from_the_Fermi_level_eV": {"r²SCAN+rVV10": {"W": 0.45}}}, "free_atom": {"moment_muB": {"r²SCAN+rVV10": 2.0, "rev-vdW-DF2": 2.0, "RPBE": 2.0}, "has_fractional_occupations_in": ["rev-vdW-DF2"]}, "run_times": ["r²SCAN+rVV10 relaxation of a clean slab (84 atoms): 477 s on 16 vCPUs (Intel Xeon).", "search for sites and paths on the learned potential PET-MAD-S v1.6.0 (85 atoms): 69 s on 8 vCPUs (AMD EPYC).", "r²SCAN+rVV10 single points that steer the search in the DFT code, 3 runs (85 atoms): 9 to 18 s each on one H100.", "search for sites and paths on the learned potential PET-MAD-S v1.6.0, corrected to the DFT points so far, 4 runs (85 atoms): 86 to 259 s each on 8 vCPUs (AMD EPYC, Intel Xeon).", "r²SCAN+rVV10 points that settle a minimum, and its search for lower states, in the DFT code (85 atoms): 94 s on one H100.", "r²SCAN+rVV10 points that settle a saddle, and its search for lower states, in the DFT code, 2 runs (85 atoms): 78 to 188 s each on one H100.", "r²SCAN+rVV10 single point of a clean slab, with the search for lower states, in the DFT code (84 atoms): 567 s on 16 vCPUs (AMD EPYC).", "r²SCAN+rVV10 states of a free atom in the DFT code (1 atoms): 122 s on 8 vCPUs (AMD EPYC).", "r²SCAN+rVV10 single points for the adatom's vibrations in the DFT code, 2 runs (85 atoms): 30 to 37 s each on one H100.", "rev-vdW-DF2 relaxation of a clean slab, 2 runs (84 atoms): 36 to 369 s each on 16 vCPUs (AMD EPYC).", "rev-vdW-DF2 single point of a clean slab, with the search for lower states, in the DFT code (84 atoms): 295 s on 16 vCPUs (AMD EPYC).", "rev-vdW-DF2 states of a free atom in the DFT code (1 atoms): 44 s on 8 vCPUs (AMD EPYC).", "rev-vdW-DF2 points that settle a minimum, and its search for lower states, in the DFT code (85 atoms): 37 s on one H100.", "rev-vdW-DF2 points that settle a saddle, and its search for lower states, in the DFT code, 2 runs (85 atoms): 49 to 57 s each on one H100.", "RPBE relaxation of a clean slab, 2 runs (84 atoms): 22 to 275 s each on 16 vCPUs (AMD EPYC).", "RPBE single point of a clean slab, with the search for lower states, in the DFT code (84 atoms): 259 s on 16 vCPUs (AMD EPYC).", "RPBE states of a free atom in the DFT code (1 atoms): 34 s on 8 vCPUs (AMD EPYC).", "RPBE points that settle a minimum, and its search for lower states, in the DFT code (85 atoms): 37 s on one H100.", "RPBE points that settle a saddle, and its search for lower states, in the DFT code, 2 runs (85 atoms): 48 s each on one H100."]}